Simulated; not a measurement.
{"formula": "Sr3TaO6", "space_group": "P2_1/c", "property": "dielectric response", "method": {"name": "PBEsol perturbation theory, at 0 K", "program": "dft", "known_error": "In our tests of PBEsol on magnetic insulators, nearly all with a U, the electronic permittivity was typically 17% above the measured one (17 crystals, whose mean errors ran from 5 to 40%), and the static one typically 15% off, mostly too high, and at worst by about 43% (19, many measured at room temperature)."}, "notes": ["HSE06, or a U, can also open a gap in a crystal that is really a metal, and an insulator's response then doesn't apply to it.", "The remaining notes are on the crystal's structure and ground state.", "r²SCAN can give a metal moments that are too large, or that the real one lacks, and can choose the wrong order."], "caution": "Some of these results are doubtful; see the notes after them.", "values": {"static_permittivity": null, "electronic_permittivity": null, "ionic_permittivity": null, "refractive_index": null, "principal_refractive_indices": null, "birefringence": null, "reflectance_below_the_gap": null, "electronic_polarisability_Å3_per_formula_unit": null, "static_permittivity_tensor": null, "electronic_permittivity_tensor": null, "born_charges_e": null, "infrared_active_frequencies_cm-1": null, "permittivity_that_each_adds": null, "other_optical_frequencies_cm-1": null, "highest_polar_longitudinal_frequency_cm-1": null}, "structure": {"cell": {"a": 5.89, "b": 6.157, "c": 10.216, "beta": 124.61}, "sites": [["Sr", "2a", 0, 0, 0], ["Sr", "4e", 0.2226, 0.0535, 0.7415], ["Ta", "2d", 0.5, 0, 0.5], ["O", "4e", 0.1799, 0.1772, 0.4523], ["O", "4e", 0.2586, 0.7359, 0.4293], ["O", "4e", 0.392, 0.0537, 0.2793]], "relaxed_in": "r²SCAN", "starting_structure": "a calculated one from the Alexandria database"}, "ground_state": {"method": "r²SCAN", "program": "dft", "energy_above_hull_meV_per_atom": 83, "magnetic_order": "ferromagnetic", "kind_of_order_is_decided_in_this_method": false}, "notes_on_the_results": {"notes": ["No permittivity is given. In r²SCAN the gap is under 0.3 eV, so the crystal was relaxed again in PBEsol. These results are for that crystal, and the structure that is given is the one from which it began. The new cell is 1.9% smaller. In PBEsol the crystal has no gap, so it screens a steady field completely.", "The crystal has no gap in r²SCAN, and a separate run found one of 0.35 eV in HSE06. That gap is without spin–orbit coupling, which could narrow or close it.", "The remaining notes are on the crystal's structure and ground state.", "The magnetic order is undecided, since the lowest states are too close to rank with confidence.", "The crystal's carriers and moments are those of holes in its anions' p bands. A functional without exact exchange spreads such holes too far, and so can a hybrid on the same symmetric structure. A real crystal would probably trap them, on single anions or in bonds between two, and not be a magnetic metal."]}, "run_times": {"this_property": ["PBEsol single point (20 atoms, 36 k-points, spin-polarised): 13 s on 4 vCPUs (AMD EPYC).", "PBEsol single point (20 atoms, 280 k-points, spin-polarised): 30 s on 16 vCPUs (AMD EPYC).", "PBEsol relaxation (20 atoms, 126 k-points, spin-polarised, 6 steps): 26 s on 16 vCPUs (AMD EPYC).", "PBEsol single point with band energies, 2 runs (20 atoms, 280 k-points, spin-polarised): 28 s (bands at 10 k-points) and 34 s (bands at 224 k-points) on 16 vCPUs (AMD EPYC).", "Together these used 32 vCPU-minutes."]}}